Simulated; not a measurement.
{"formula": "NiRuIrPt", "space_group": "P4mm", "property": "electric field gradients and quadrupole couplings", "method": {"name": "r²SCAN", "program": "our DFT code", "known_error": "These runs use our DFT code's usual PAW data, as the ground state did."}, "notes": ["The gradients are for atoms at rest. Vzz is the tensor's principal value of largest size. A coupling is the size of eQVzz/h, for the isotope's tabulated quadrupole moment Q (Stone, IAEA, INDC(NDS)-0833, 2021).", "Spin–orbit coupling is left out, which can move the gradients at and beside Ir and Pt. In our tests it moved some heavy elements' by next to nothing, and Bi's in Bi₂Se₃ by over half.", "We haven't compared a gradient at Pt with measurement, so the known error doesn't cover it.", "The gradients are those of the magnetic state, whose order, uneven filling of the orbitals or slight distortion can give a site a gradient or an asymmetry that the structure's symmetry forbids. Where it makes a site's atoms differ, the largest is given. An NQR line leaves out the hyperfine field of that order, which would split it.", "The remaining notes are on the crystal's structure and ground state.", "r²SCAN can give a metal moments that are too large, or that the real one lacks, and can choose the wrong order."], "caution": "Some of these results are doubtful; see the notes after them.", "values": {"sites": {"Ni": {"Vzz_1e21_V_per_m2": -1.08, "asymmetry": 0.0, "isotope": "61Ni", "quadrupole_coupling_size_MHz": 4.22, "highest_NQR_line_MHz": 2.11}, "Ru": {"Vzz_1e21_V_per_m2": -1.12, "asymmetry": 0.0, "isotope": "101Ru", "quadrupole_coupling_size_MHz": 12.4, "highest_NQR_line_MHz": 3.73}, "Ir": {"Vzz_1e21_V_per_m2": 4.0, "asymmetry": 0.0, "Vzz_axis": "along c", "isotope": "191Ir", "quadrupole_coupling_size_MHz": 79.0, "highest_NQR_line_MHz": 39.5}, "Pt": {"Vzz_1e21_V_per_m2": 7.2, "asymmetry": 0.0}}}, "structure": {"cell": {"a": 2.695, "c": 7.404}, "sites": [["Ni", "1a", 0, 0, 0], ["Ru", "1a", 0, 0, 0.4848], ["Ir", "1b", 0.5, 0.5, 0.2406], ["Pt", "1b", 0.5, 0.5, 0.7521]], "relaxed_in": "r²SCAN", "starting_structure": "a calculated one from the Alexandria database"}, "ground_state": {"method": "r²SCAN", "program": "our DFT code", "energy_above_hull_meV_per_atom": 54, "magnetic_order": "ferromagnetic", "kind_of_order_is_decided_in_this_method": false}, "notes_on_the_results": {"notes": ["By Löwdin's projections in our DFT code, Ir's d orbitals hold 7.86 electrons, and dxy + dx²−y² − (dxz + dyz)/2 − dz² is −0.05, with z along the axis of Vzz. These counts move charge from anions to cations, so they compare only between sites with like neighbours, and to about 0.03 electron. A positive imbalance makes Vzz more positive, but uneven p orbitals, which aren't counted, often outweigh it.", "The gradient at Pt is what is left of large parts that cancel.", "The gradient at Ir is less sure than the known error says.", "The gradient at Ni is less sure than the known error says. In our repeats of gradients over 0.3 × 10²¹ V/m² that passed our other checks, our DFT code's and VASP's sizes differed by over a quarter at 17 of 48 sites of Ni, against 4% of the sites of most other elements.", "At Ni, Ru and Pt, a coarser mesh of k-points may change the gradient by up to a quarter, or by 0.04 × 10²¹ V/m² where it is small.", "The remaining notes are on the crystal's structure and ground state.", "The magnetic order is undecided, since the lowest states are too close to rank with confidence."]}, "run_times": {"this_property": ["Our DFT code, r²SCAN single point with electric field gradients (4 atoms, 18,502 k-points, spin-polarised): 2.9 min on 16 vCPUs (Intel Xeon).", "Our DFT code, r²SCAN single point with electric field gradients on a coarser k-mesh as a check (4 atoms, 7,056 k-points, spin-polarised): 2.8 min on 4 vCPUs (Intel Xeon).", "Our DFT code, r²SCAN single point (4 atoms, 3,888 k-points, spin-polarised): 3.4 min on 4 vCPUs (AMD EPYC).", "Together these used 71 vCPU-minutes."]}}